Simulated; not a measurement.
{"formula": "Cs3Sc2NpSe6", "space_group": "C2/m", "property": "electric field gradients and quadrupole couplings", "method": {"name": "r²SCAN+rVV10", "program": "dft", "known_error": "In our tests on 74 crystals, none a known magnet or with a U, 83 quadrupole couplings lay typically 10% from the measured ones, but small ones can be far off, and in four salts with nearly degenerate d orbitals Fe's Mössbauer splittings were mostly 1.6 to 3 times too large."}, "notes": ["The gradients are for atoms at rest. Vzz is the tensor's principal value of largest size. A coupling is the size of eQVzz/h, for the isotope's tabulated quadrupole moment Q (Stone, IAEA, INDC(NDS)-0833, 2021). A site's number counts its element's sites in the structure's order.", "Spin–orbit coupling is left out, which can move the gradients at and beside Np. In our tests it moved some heavy elements' by next to nothing, and Bi's in Bi₂Se₃ by over half.", "The remaining notes are on the crystal's structure and ground state.", "A partly filled 5f shell has several states in r²SCAN, and a calculation can end in one that is up to 0.1 eV per atom above the lowest, with another gap and another ranking of the magnetic orders.", "The ground state's moments on neptunium are the spins alone, without the orbital moments that spin–orbit coupling brings. The real moments on neptunium, and their order, may be quite different, or they may vanish.", "r²SCAN puts the filled 5f levels of neptunium too high and the empty ones too low, so the real gap may be much wider than r²SCAN's.", "With spin–orbit coupling a gap in r²SCAN+rVV10 is usually too narrow, so it needn't be nearer the real one than the gap without.", "r²SCAN+rVV10 can choose the wrong magnetic order, or give one to a crystal that really has none."], "caution": "The crystal's structure or ground state is in some doubt; see the notes after the results.", "structure": {"cell": {"a": 7.146, "b": 12.371, "c": 8.607, "beta": 106.05}, "sites": [["Cs", "2a", 0, 0, 0], ["Cs", "4g", 0, 0.3373, 0], ["Sc", "4h", 0, 0.1668, 0.5], ["Np", "2d", 0, 0.5, 0.5], ["Se", "4i", 0.2084, 0, 0.6804], ["Se", "8j", 0.2369, 0.3242, 0.6824]], "relaxed_in": "r²SCAN+rVV10", "starting_structure": "a calculated one from the Alexandria database"}, "values": {"sites": {"Cs1": {"Vzz_1e21_V_per_m2": -17.1, "asymmetry": 0.05, "isotope": "133Cs", "quadrupole_coupling_size_MHz": 1.41, "highest_NQR_line_MHz": 0.303}, "Cs2": {"Vzz_1e21_V_per_m2": -16.7, "asymmetry": 0.0, "isotope": "133Cs", "quadrupole_coupling_size_MHz": 1.39, "highest_NQR_line_MHz": 0.297}, "Sc": {"Vzz_1e21_V_per_m2": 0.34, "asymmetry": 0.26, "Vzz_axis": "at 62° to its shortest bond (to Se)", "isotope": "45Sc", "quadrupole_coupling_size_MHz": 1.82, "highest_NQR_line_MHz": 0.387}, "Np": {"Vzz_1e21_V_per_m2": null}, "Se1": {"Vzz_1e21_V_per_m2": -3.58, "asymmetry": 0.55}, "Se2": {"Vzz_1e21_V_per_m2": -4.0, "asymmetry": 0.47}}}, "ground_state": {"method": "r²SCAN+rVV10", "program": "dft", "energy_above_hull_meV_per_atom": 14, "magnetic_order": "antiferromagnetic"}, "notes_on_the_results": {"notes": ["In 10²¹ V/m², Vzz comes out as +14.7 (asymmetry 0.25) at Np. That isn't given as a value, since the f shell may be partly filled, and this calculation can't be relied on for which of its orbitals are filled.", "The gradients are those of the magnetic state, whose order, uneven filling of the orbitals or slight distortion can give a site a gradient or an asymmetry that the structure's symmetry forbids. Where it makes a site's atoms differ, the largest is given. Vzz runs from −4.00 to −3.59 at Se2. An NQR line leaves out the hyperfine field of that order, which would split it.", "The remaining notes are on the crystal's structure and ground state.", "The ground state's band edges weren't searched for again with spin–orbit coupling, so its gap with that may be too wide."]}, "run_times": {"this_property": ["r²SCAN+rVV10 single point with electric field gradients (24 atoms, 64 k-points, spin-polarised): 24 min on 16 vCPUs (Intel Xeon)."]}}